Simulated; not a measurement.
{"formula": "Ni2HfSi", "space_group": "P6_3/mmc", "property": "band gap", "method": {"name": "HSE06, without phonons or spin–orbit coupling", "program": "dft", "known_error": "In our tests HSE06 closed several narrow gaps, of up to 0.3 eV, and an optical one of 0.75 eV. A zero can also be false where the real crystal has a lower symmetry."}, "caution": "The crystal's structure or ground state is in some doubt; see the notes after the results.", "values": {"band_gap_eV": 0.0}, "structure": {"cell": {"a": 3.933, "c": 8.043}, "sites": [["Ni", "4f", "1/3", "2/3", 0.5814], ["Hf", "2c", "1/3", "2/3", 0.25], ["Si", "2a", 0, 0, 0]], "relaxed_in": "r²SCAN", "starting_structure": "a calculated one from the Alexandria database"}, "ground_state": {"method": "r²SCAN", "program": "dft", "energy_above_hull_meV_per_atom": 44, "band_gap_eV": 0.0, "band_gap_with_spin_orbit_eV": 0.0, "magnetic_order": "ferromagnetic", "kind_of_order_is_decided_in_this_method": false}, "notes_on_the_results": {"notes": ["Neither spin has a gap at the Fermi level in HSE06.", "The remaining notes are on the crystal's structure and ground state.", "The magnetic order is undecided, since the lowest states are too close to rank with confidence. DFT often gives a metal weak moments that the real one lacks, so this one's may not be real."]}, "run_times": {"this_property": ["HSE06 single point with band energies (8 atoms, 196 k-points, bands at 6 k-points, spin-polarised): 6.9 min on 16 vCPUs (AMD EPYC)."]}}